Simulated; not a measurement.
{"formula": "SrGa2As2", "space_group": "P6_3/mmc", "property": "Bader charges", "method": {"name": "r²SCAN, with Bader's analysis of the density", "program": "our DFT code", "known_error": "In our tests on over 100 crystals, our DFT code's and VASP's mean charges of an element differed by 0.01 e in the median, and by about 0.3 e at most, in perchlorates, where our DFT code's match a calculation with all the electrons."}, "notes": ["A Bader charge is not an oxidation state: in a salt it's usually smaller, and in an alloy it also counts how the atoms share the space.", "Our own script averages the atoms' charges, and gives any maximum of the density on a bond between two like atoms of a non-metal or metalloid to those atoms."], "caution": "The crystal's structure or ground state is in some doubt; see the notes after the results.", "values": {"mean_charges_e": {"Sr": 1.4, "Ga": 0.52, "As": -1.22}, "mean_basin_volumes_Å3": {"Sr": 19.3, "Ga": 19.5, "As": 31.9}}, "structure": {"cell": {"a": 4.048, "c": 17.196}, "sites": [["Sr", "2a", 0, 0, 0], ["Ga", "4f", "1/3", "2/3", 0.1788], ["As", "4f", "1/3", "2/3", 0.6211]], "relaxed_in": "r²SCAN", "starting_structure": "a guess, made by putting other elements into another crystal's structure, and relaxing or resizing it with learned potentials"}, "ground_state": {"method": "r²SCAN", "program": "our DFT code", "energy_above_hull_meV_per_atom": 13, "magnetic_order": "none"}, "notes_on_the_results": {"notes": ["The remaining notes are on the crystal's structure and ground state.", "The crystal lies 13 meV per atom above another structure of this formula, one from the Materials Project in space group P2/m.", "In r²SCAN, a gap as narrow as this crystal's is often half the real one, or less."]}, "run_times": {"this_property": ["Our DFT code, r²SCAN single point with Bader charges (10 atoms, 243 k-points): 14 s on 4 vCPUs (AMD EPYC)."]}}